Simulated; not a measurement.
{"formula": "Rb2NaMgF6", "space_group": "Fm-3m", "property": "electric field gradients and quadrupole couplings", "method": {"name": "r²SCAN", "program": "dft", "known_error": "In our tests on 74 crystals, none a known magnet or with a U, 83 quadrupole couplings lay typically 10% from the measured ones, but small ones can be far off, and in four salts with nearly degenerate d orbitals Fe's Mössbauer splittings were mostly 1.6 to 3 times too large."}, "notes": ["The gradients are for atoms at rest. Vzz is the tensor's principal value of largest size.", "The gradients are those of the magnetic state, whose order, uneven filling of the orbitals or slight distortion can give a site a gradient or an asymmetry that the structure's symmetry forbids. Where it makes a site's atoms differ, the largest is given.", "The remaining notes are on the crystal's structure and ground state.", "r²SCAN can give a metal moments that are too large, or that the real one lacks, and can choose the wrong order."], "caution": "The crystal's structure or ground state is in some doubt; see the notes after the results.", "values": {"sites": {"Rb": {"Vzz_1e21_V_per_m2": 0.0}, "Na": {"Vzz_1e21_V_per_m2": 0.0}, "Mg": {"Vzz_1e21_V_per_m2": 0.0}, "F": {"Vzz_1e21_V_per_m2": -2.15, "asymmetry": 0.0, "Vzz_axis": "along ⟨100⟩ (towards a neighbouring Mg)"}}}, "structure": {"cell": {"a": 8.457}, "sites": [["Rb", "8c", 0.25, 0.25, 0.25], ["Na", "4a", 0, 0, 0], ["Mg", "4b", 0.5, 0.5, 0.5], ["F", "24e", 0.2668, 0, 0]], "relaxed_in": "r²SCAN", "starting_structure": "a calculated one from the Alexandria database"}, "ground_state": {"method": "r²SCAN", "program": "dft", "energy_above_hull_meV_per_atom": 38, "magnetic_order": "ferromagnetic", "kind_of_order_is_decided_in_this_method": false}, "notes_on_the_results": {"notes": ["Among the atoms of F, Vzz lies along 3 different directions.", "By Löwdin's projections, F's p orbital along the axis of Vzz holds 1.94 electrons, and the two across it 1.89 each on average. These counts move charge from anions to cations, so they compare only between sites with like neighbours, and to about 0.03 electron. In our tests an imbalance of under 0.2 electron followed the gradient poorly.", "The remaining notes are on the crystal's structure and ground state.", "The magnetic order is undecided, since the lowest states are too close to rank with confidence.", "The crystal's carriers and moments are those of holes in its anions' p bands. A functional without exact exchange spreads such holes too far, and so can a hybrid on the same symmetric structure. A real crystal would probably trap them, on single anions or in bonds between two, and not be a magnetic metal."]}, "run_times": {"this_property": ["r²SCAN single point with electric field gradients, 2 runs (10 atoms, spin-polarised): 14 s (11×11×11 k-mesh) and 17 s (14×14×14 k-mesh) on 16 vCPUs.", "r²SCAN single point (10 atoms, 864 k-points, spin-polarised): 42 s on 4 vCPUs (Intel Xeon).", "Together these used 11 vCPU-minutes."]}}